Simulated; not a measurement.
{"formula": "FeB4", "space_group": "Immm", "property": "magnetic ground state among collinear orders", "method": {"name": "r²SCAN", "program": "dft", "known_error": "On metals of V to Ni other than oxides and halides in our tests, it told rightly whether a magnet has a net moment or is an antiferromagnet in 82 of 96, made strong magnets' net moments 14% too large on average, and gave moments to 13 of 22 that have no magnetic order. Its competing phases and elements may have used one too. Put on one zero, their energies agreed within 0.13 meV per atom in nine of ten, but about one magnetic run in fifty ended in another state."}, "notes": ["r²SCAN puts the magnetic metals Cr, Fe and Co too low in energy beside many of their compounds, so one that has been made can seem unstable, most of all where that element is among its competing phases."], "caution": "Some of these results are doubtful; see the notes after them.", "values": {"magnetic_order": "none", "kind_of_order_is_decided_in_this_method": true, "net_moment_μB_per_formula_unit": 0.0}, "structure": {"cell": {"a": 3.038, "b": 4.515, "c": 5.257}, "sites": [["Fe", "2a", 0, 0, 0], ["B", "8l", 0, 0.2115, 0.3406]], "relaxed_in": "r²SCAN", "starting_structure": "a calculated one from the Alexandria database"}, "ground_state": {"method": "r²SCAN", "program": "dft", "energy_above_hull_meV_per_atom": 40}, "notes_on_the_results": {"notes": ["Another structure of this formula, a measured one (COD 1512396) in space group Pnnm, lies 26 meV per atom below the crystal.", "No lower state came from starting with parallel or opposed spins."]}}